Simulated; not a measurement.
{"formula": "La2PdPt3Ga4", "space_group": "P-4m2", "property": "Bader charges", "method": {"name": "r²SCAN, with Bader's analysis of the density", "program": "our DFT code", "known_error": "In our tests on over 100 crystals, our DFT code's and VASP's mean charges of an element differed by 0.01 e in the median, and by about 0.3 e at most, in perchlorates, where our DFT code's match a calculation with all the electrons."}, "notes": ["Sites are numbered by element in the order of the structure's list, and are given only where an element's atoms differ by 0.05 e or more.", "A Bader charge is not an oxidation state: in a salt it's usually smaller, and in an alloy it also counts how the atoms share the space.", "Our own script averages the atoms' charges, and gives any maximum of the density on a bond between two like atoms of a non-metal or metalloid to those atoms.", "Electrons between the atoms, as in an electride, count as an atom's unless the density has a maximum there.", "The values leave out spin–orbit coupling."], "values": {"mean_charges_e": {"La": 1.67, "Pd": -0.65, "Pt": -1.41, "Ga": 0.39}, "charges_of_unlike_sites_e": {"Pt1": -1.17, "Pt2": -1.54}, "mean_basin_volumes_Å3": {"La": 21.3, "Pd": 20.1, "Pt": 25.0, "Ga": 14.4}}, "structure": {"cell": {"a": 4.384, "c": 10.168}, "sites": [["La", "2g", 0, 0.5, 0.2536], ["Pd", "1a", 0, 0, 0], ["Pt", "1b", 0.5, 0.5, 0], ["Pt", "2g", 0, 0.5, 0.6304], ["Ga", "1c", 0.5, 0.5, 0.5], ["Ga", "1d", 0, 0, 0.5], ["Ga", "2g", 0, 0.5, 0.8754]], "relaxed_in": "r²SCAN", "starting_structure": "a calculated one from the Alexandria database"}, "ground_state": {"method": "r²SCAN", "program": "our DFT code", "energy_above_hull_meV_per_atom": 0, "magnetic_order": "none"}, "run_times": {"this_property": ["Our DFT code, r²SCAN single point with Bader charges (10 atoms, 432 k-points): 47 s on 4 vCPUs (AMD EPYC)."]}}